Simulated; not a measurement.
{"formula": "Ba2Sr2Au3", "space_group": "I2_13", "property": "orbital make-up of the electronic states", "method": {"name": "r²SCAN, with Löwdin's projections of the states", "program": "our DFT code", "known_error": "In our tests on 61 crystals, our DFT code and VASP agreed within 0.05 eV on a centre and 1 point on a share nine times in ten, but another choice of orbitals often changes a share by 10 to 60% of itself, and typically moves a centre by 0.1 eV, or by 0.3 for an early metal's d and 0.7 for a metal's p."}, "notes": ["Our DFT code projects the states on free atoms' orbitals, made orthogonal by Löwdin's method, and our own script averages over energy, so counts and shares are approximate.", "A shell's centre is the mean energy of the middle 80% of its filled states, over all its element's atoms, and its marks are the means around their 10% and 90% points. Its count includes its share of the bonds, so a formally empty shell has one too.", "Energies are from the Fermi level, and states are counted down to −12 eV, or −17 for Ba 5p. A shell may have gaps between its marks, so its centre is a mean and needn't be a level. Weight in a distant band can pull a mark far out, and the centre too.", "Densities of states are of both spins, and are converged to about 5%, except beside narrow peaks and in dips. Those at the Fermi level are averaged over about 0.1 eV, so beside a steep edge they take in its tail.", "The rest of the states lies in shells that aren't named, such as most elements' outer s, or in no orbital, as between the atoms. Most metals' empty p shells aren't projected on, so their neighbours' counts and shares take in part of that weight.", "The empty d shells of Ba and Sr are projected on for the shares, and not for the counts.", "The d shells of Ba and Sr are wide enough to take in part of the neighbours' states, so their weight at the Fermi level can be too high.", "These states are calculated without spin–orbit coupling, which would split Au 5d and Ba 5p."], "values": {"filled_shells": {"Ba 5p": {"electrons_per_atom": 6.0, "centre_eV": -14.39, "lower_mark_eV": -14.7, "upper_mark_eV": -14.1}, "Au 5d": {"electrons_per_atom": 9.9, "centre_eV": -4.71, "lower_mark_eV": -4.9, "upper_mark_eV": -4.5}}, "states_at_the_fermi_level_per_eV_per_atom": 0.65, "mean_states_per_eV_per_atom_in_ranges_from_the_fermi_level": {"−1.5 to 0 eV": 0.47, "−0.3 to 0 eV": 0.58, "0 to 0.3 eV": 0.62, "0 to 1.5 eV": 1.0}, "shares_at_the_fermi_level_percent": {"Ba 5d": 37, "Sr 4d": 23, "Au 5d": 2, "the rest": 38}, "states_at_the_fermi_level_per_eV_per_atom_of_its_element": {"Ba 5d": 0.85, "Sr 4d": 0.52, "Au 5d": 0.034}}, "structure": {"cell": {"a": 9.861}, "sites": [["Ba", "8a", 0.3136, 0.3136, 0.3136], ["Sr", "8a", 0.064, 0.064, 0.064], ["Au", "12b", 0.365, 0, 0.25]], "relaxed_in": "r²SCAN", "starting_structure": "a calculated one from the Alexandria database"}, "ground_state": {"method": "r²SCAN", "program": "our DFT code", "energy_above_hull_meV_per_atom": 24, "magnetic_order": "none"}, "notes_on_the_results": {"notes": ["Within 1.5 eV of the Fermi level the density of states, per eV and atom and averaged over about 0.1 eV, is highest (1.36) at +0.90 eV. Within 1.5 eV of the Fermi level it is lowest (0.20) at −1.15 eV."]}, "run_times": {"this_property": ["Our DFT code, r²SCAN single point with density of states, 2 runs (14 atoms, 5×5×5 k-mesh, 10×10×10 k-mesh for the density of states): 53 to 57 s each on 16 vCPUs (AMD EPYC).", "Of these, the runs added for the analysis of the shells (methods run: r²SCAN) used 14 vCPU-minutes.", "Of these, the runs added for the analysis of the Fermi level (methods run: r²SCAN) used 15 vCPU-minutes.", "A calculation may also rest on runs that weren't added for it."]}}